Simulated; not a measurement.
{"fragment": "H", "formula": "H", "covered_by": "H*, 30 in the cell, or 21.4 a nm²", "face": "Al₃Ti(110)", "about": "Part of a network of reactions for the thermal atomic layer deposition of Al3Ti on itself. The slab was cut from the crystal at rev-vdW-DF2's lattice (a = 3.833, c = 8.610 Å), and is 8.1 Å thick, with its lowest 57% of atoms held and Al outermost. In rev-vdW-DF2 it had the lowest surface energy of 23 endings of 9 low-index faces that aren't polar, each in its smallest cell, at chemical potentials midway between those of the film's equilibria with its two neighbouring solids. In rev-vdW-DF2's tests of this slab with Cl, CO and an adatom, a finer k-mesh than the energies' moved an energy of adsorption by up to 0.03 eV (1.9%), a wider cell (where the site was the same) by 0.007 eV (0.5%), and more held layers by 0.07 eV (4.5%), where the percentages are of those energies' mean size.", "method": "Plane-wave PAW DFT in our DFT code. rev-vdW-DF2 made the structures and vibrations, from starts that learned potentials proposed, and r²SCAN+rVV10, optB88-vdW and RPBE are single points on those structures. optB88-vdW is close kin to rev-vdW-DF2, so their agreement shows little. RPBE has no dispersion, so it binds large fragments too weakly, to the slab and to each other. A star marks what is adsorbed. Energies are electronic, with no zero-point energy unless they say so. PET-MAD ran with D3 dispersion. The slab is Al66Ti18, with its lowest 48 atoms held, in a cell of 1.40 nm² by 22.5 Å, with a dipole correction. Its k-mesh is 2×2 shifted for structures and 3×3 shifted for energies, which are extrapolated from a Gaussian smearing of 0.2 eV. Each energy had a search for lower electronic states. rev-vdW-DF2's also tested for a magnet, and the other methods have spin only where it found one. In a bond or a structure the slab's atoms are marked (s) and the layer's (l), and z is from the slab's highest atom under the layer alone. Atoms count as bonded within 1.22 times the sum of their covalent radii plus 0.1 Å, and hollows of different stacking aren't told apart. Wavenumbers are with the slab held still, so by the reduced mass the stretch of a bond to one of its atoms is too low, by up to about half where that atom is much the lighter. The layer is held still too, so the stretch of a heavy atom's bond to one of its light atoms can be several times too low. The layer's copies are spectators, and whatever the equation names is added to them. Every structure has that same count, which stay whole on the slab but are arranged anew, and its energy is taken against the layer alone, as its own search arranged it, which needn't be the lowest way. What is added can squeeze the spectators into the rest of a small cell, which can cost more than on a wide face at this coverage. Only a metal atom that is added, bare or in a complex, may bond to spectators, and not if one of its ligands is their like. Any other bond to one counts as another species, and so as another step. Whether such a layer would form, or last at a process's temperature, isn't tested here.", "the_layer_alone_in_rev-vdW-DF2": {"copies_by_their_bonds": {"H to 2 Al and 1 Ti": 13, "H to 2 Al": 11, "H to 1 Al and 1 Ti": 4, "H to 1 Al": 2}, "copies_under_a_slab_atom": 1}, "known_errors": ["Against 9 binding energies of H, O and small molecules on Ru, Rh and Ir, derived from measurements, the mean absolute error was 0.33 eV (29% of the mean size) in rev-vdW-DF2, 0.49 (43%) in r²SCAN+rVV10, 0.33 (29%) in optB88-vdW and 0.29 (25%) in RPBE. In rev-vdW-DF2, all of them were too strong. RPBE's error is mostly that of NH₃ and two alkanes, which it binds too weakly or not at all. In rev-vdW-DF2, 7 differences between them of over 0.2 eV (0.61 on average) were 25% off, and 100% had the right sign. So rev-vdW-DF2 missed our pass mark (0.2 eV and 25%, with differences under 50% off and 85% right in sign). Trends between faces are barely tested. No measured case had a halogen, a precursor or a large ligand, or was on Mo or a compound.", "That check is of clean faces. Among spectators only two values were checked, water's binding among O on Ru and CO's barrier to burning among O on Rh (with 0.44 of a layer, against the measured 0.5), and the mean absolute error was 0.18 eV (20% of the mean size) in rev-vdW-DF2, 0.33 (37%) in r²SCAN+rVV10, 0.18 (21%) in optB88-vdW and 0.27 (30%) in RPBE. These are too few for a pass.", "A lower arrangement may exist. A fragment that is no step's reactant has seldom had such a start.", "Of 161 random states and tops on covered faces, a search twice as long from another seed found one lower by over 0.1 eV for 29 (18%), by 1.12 eV at most, and only a higher one for 25. It found one for 1 of the 2 that had none.", "In 14 random cases with no spin in the narrower cells, VASP's r²SCAN+rVV10 gave the saddles' heights over their two ends within 0.008 eV of this program's on average (1.0% of their mean size), and 0.04 eV at worst."], "search": "The learned potential PET-MAD relaxed 124 starts, and then 64 changes to the lowest. Some were set aside, as a spectator rose out of contact with the slab (5 starts); one of the slab's atoms left its site (1 start); it bonded to a spectator (1 start). Another learned potential relaxed the lowest again. DFT relaxed 5 of the proposed structures.", "reaction": "0.5 H2(g) → H*", "its_energy_eV": {"covered": {"rev-vdW-DF2": 0.13, "r²SCAN+rVV10": 0.1, "optB88-vdW": 0.06, "RPBE": 0.25, "range": "0.19 eV, 141% of their mean size (0.07 eV without RPBE)", "signs": "agree"}, "clean": {"rev-vdW-DF2": -0.15, "r²SCAN+rVV10": -0.18, "optB88-vdW": -0.14, "RPBE": 0.01}}, "rise_from_the_clean_face_eV": {"rev-vdW-DF2": 0.28, "r²SCAN+rVV10": 0.28, "optB88-vdW": 0.2, "RPBE": 0.24, "range": "0.08 eV, 32% of their mean size (0.08 eV without RPBE)", "signs": "agree"}, "in_rev-vdW-DF2": {"bonded": "H to 1 Al", "bonded_on_the_clean_face": "H to 2 Al and 1 Ti", "bonds_to_the_slab_Å": {"H1–Al(s)": [1.6]}, "bader_charge_e": -0.68, "work_function_eV": {"the_layer_alone": 4.34, "with_it": 4.61}, "wavenumbers_cm-1": "517 590 1791", "to_the_nearest_spectators_Å": ["H1–H(l) 2.41", "H1–H(l) 2.47", "H1–H(l) 2.55"], "structure_Å": "H1 0.00 0.00 1.90; Al(s) -0.10 0.58 0.41; H(l) 1.59 1.38 0.72; H(l) -1.08 -1.07 -0.05; H(l) -1.38 1.89 0.89"}, "notes_on_the_results": {"doubts": ["H*, with the layer, moves an atom of the slab by about 1.45 Å, so it doesn't simply lie on the face as that was cut."]}, "run_times": ["a search for a fragment's layers with the learned potential PET-MAD (117 atoms): 3,284 s on 16 vCPUs (AMD EPYC).", "anneals by molecular dynamics, and relaxations with a learned potential, and not DFT (114 atoms): 119 s on one shared H100.", "relaxations with a learned potential, and not DFT, 2 runs (114 to 115 atoms): 1 to 2 s each on one shared H100.", "rev-vdW-DF2 relaxation of a slab in our DFT code, 10 runs (114 to 115 atoms): 60 to 151 s each on 16 vCPUs (AMD EPYC, Intel Xeon).", "rev-vdW-DF2 single point on a slab in our DFT code, with a search for lower electronic states, 4 runs (114 to 115 atoms): 35 to 292 s each on 16 vCPUs (AMD EPYC, Intel Xeon).", "a search for a fragment's poses with the learned potential PET-MAD (85 atoms): 64 s on 16 vCPUs (Intel Xeon).", "a search for a fragment's poses among spectators with the learned potential PET-MAD (115 atoms): 874 s on 16 vCPUs (Intel Xeon).", "r²SCAN+rVV10 single point on a slab in our DFT code, with a search for lower electronic states, 2 runs (114 to 115 atoms): 123 to 138 s each on 16 vCPUs (AMD EPYC, Intel Xeon).", "optB88-vdW single point on a slab in our DFT code, with a search for lower electronic states, 2 runs (114 to 115 atoms): 46 to 65 s each on 16 vCPUs (AMD EPYC).", "RPBE single point on a slab in our DFT code, with a search for lower electronic states, 2 runs (114 to 115 atoms): 34 to 119 s each on 16 vCPUs (AMD EPYC, Intel Xeon).", "rev-vdW-DF2 force constants of an adsorbate by finite differences in our DFT code (115 atoms): 58 s on 16 vCPUs (AMD EPYC)."]}